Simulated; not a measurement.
{"formula": "Rb2UF6", "space_group": "Cmcm", "property": "electric field gradients and quadrupole couplings", "method": {"name": "r²SCAN+U (U = 1 eV on uranium)", "program": "dft", "known_error": "In our tests on 74 crystals, none a known magnet or with a U, 83 quadrupole couplings lay typically 10% from the measured ones, but small ones can be far off, and in four salts with nearly degenerate d orbitals Fe's Mössbauer splittings were mostly 1.6 to 3 times too large."}, "notes": ["The gradients are for atoms at rest. Vzz is the tensor's principal value of largest size. A coupling is the size of eQVzz/h, for the isotope's tabulated quadrupole moment Q (Stone, IAEA, INDC(NDS)-0833, 2021). A site's number counts its element's sites in the structure's order.", "Spin–orbit coupling is left out, which can move the gradients at and beside U. In our tests it moved some heavy elements' by next to nothing, and Bi's in Bi₂Se₃ by over half.", "The remaining notes are on the crystal's structure and ground state.", "A real form can lie above another if it is made at high pressure or temperature. DFT can also misrank two forms, as r²SCAN puts rutile above anatase, and hcp Co above bcc.", "The ground state's moments on uranium are the spins alone, without the orbital moments that spin–orbit coupling brings. The real moments on uranium, and their order, may be quite different, or they may vanish.", "In our tests on UO₂, CeO₂ and CeF₃, the gap in r²SCAN+U was about 1 to 3 eV too narrow (against the measured gaps in Chen and Kaltsoyannis, J. Phys. Chem. C 126, 11426, 2022; Lukens et al., Chemical Science, 2023; and Itoh et al., Journal of Luminescence, 2009).", "With spin–orbit coupling a gap in r²SCAN+U is usually too narrow, so it needn't be nearer the real one than the gap without.", "r²SCAN+U can choose the wrong magnetic order, or give one to a crystal that really has none."], "caution": "The crystal's structure or ground state is in some doubt; see the notes after the results.", "structure": {"cell": {"a": 6.961, "b": 12.165, "c": 7.52}, "sites": [["Rb", "8f", 0, 0.1564, 0.0009], ["U", "4c", 0, 0.4476, 0.25], ["F", "8f", 0, 0.3984, 0.5437], ["F", "8g", 0.1951, 0.2978, 0.25], ["F", "8g", 0.2013, 0.0072, 0.25]], "relaxed_in": "r²SCAN+U (U = 1 eV on uranium)", "starting_structure": "a measured one from the Crystallography Open Database"}, "values": {"sites": {"Rb": {"Vzz_1e21_V_per_m2": -0.96, "asymmetry": 0.22, "isotope": "87Rb", "quadrupole_coupling_size_MHz": 3.1, "highest_NQR_line_MHz": 1.56}, "U": {"Vzz_1e21_V_per_m2": null}, "F1": {"Vzz_1e21_V_per_m2": 2.93, "asymmetry": 0.46}, "F2": {"Vzz_1e21_V_per_m2": 3.02, "asymmetry": 0.62}, "F3": {"Vzz_1e21_V_per_m2": -2.59, "asymmetry": 0.65}}}, "ground_state": {"method": "r²SCAN+U", "program": "dft", "energy_above_hull_meV_per_atom": 8, "magnetic_order": "ferromagnetic", "kind_of_order_is_decided_in_this_method": false}, "notes_on_the_results": {"notes": ["In 10²¹ V/m², Vzz comes out as +26.5 (asymmetry 0.46) at U. That isn't given as a value, since the f shell may be partly filled, and this calculation can't be relied on for which of its orbitals are filled.", "The gradients are those of the magnetic state, whose order, uneven filling of the orbitals or slight distortion can give a site a gradient or an asymmetry that the structure's symmetry forbids. Where it makes a site's atoms differ, the largest is given. Vzz runs from +2.54 to +2.93 at F1. An NQR line leaves out the hyperfine field of that order, which would split it.", "The remaining notes are on the crystal's structure and ground state.", "The crystal lies 8 meV per atom above another structure of this formula, one built by analogy with a form of K₂UF₆, in space group Immm.", "The magnetic order is undecided, since the lowest states are too close to rank with confidence.", "An order of the f orbitals shifts atoms by up to 0.02 Å, which is averaged out in the structure that is given.", "The electrons with a U may settle in several states, and this is the lowest that a search found in this cell."]}, "run_times": {"this_property": ["r²SCAN+U single point with electric field gradients (18 atoms, 180 k-points, spin-polarised): 46 s on 16 vCPUs (AMD EPYC)."]}}